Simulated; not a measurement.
{"formula": "GaN", "space_group": "P4_2/mnm", "property": "infrared spectrum", "method": {"name": "r²SCAN, from the harmonic vibrations at Γ and the Born charges", "program": "dft", "known_error": "In our tests of r²SCAN on 200 measured infrared and Raman lines of 41 crystals, half of the frequencies were within 1.6% and nine in ten within 7%, soft ones worst, but no intensity was compared with a measurement."}, "notes": ["Only a few kinds of bond are examined in naming a mode's motion, so it may also stretch others.", "The lines are at their harmonic, transverse frequencies. Stability away from Γ wasn't calculated. Intensities are areas, averaged over directions and for a mole of the formula as it's written. A relative one has the largest as 100, and is null where symmetry forbids the line. Brackets give the direction of the field that is absorbed. Only the main shares of the kinetic energy are given.", "The remaining notes are on the crystal's structure and ground state.", "The gap in r²SCAN is typically 20 to 30% too narrow, by our tests."], "structure": {"cell": {"a": 5.468, "c": 3.182}, "sites": [["Ga", "4f", 0.1792, 0.1792, 0], ["N", "4g", 0.1828, 0.8172, 0]], "relaxed_in": "r²SCAN", "starting_structure": "a calculated one from the Alexandria database"}, "values": {"infrared_active_lines": 4, "strongest_line_cm-1": 493, "its_intensity_km_per_mol": 935, "total_intensity_km_per_mol": 1785, "highest_polar_longitudinal_frequency_cm-1": 783, "lines": [{"frequency_cm-1": 81, "symmetry": "B1g", "relative_intensity": null, "raman_active": true, "kinetic_energy": "Ga 85%, N 15%"}, {"frequency_cm-1": 130, "symmetry": "Eg", "relative_intensity": null, "raman_active": true, "kinetic_energy": "Ga 87%"}, {"frequency_cm-1": 197, "symmetry": "B1u", "relative_intensity": null, "raman_active": false, "kinetic_energy": "Ga 92%"}, {"frequency_cm-1": 227, "symmetry": "A2g", "relative_intensity": null, "raman_active": false, "kinetic_energy": "Ga 100%"}, {"frequency_cm-1": 236, "symmetry": "A1g", "relative_intensity": null, "raman_active": true, "kinetic_energy": "Ga 93%"}, {"frequency_cm-1": 288, "symmetry": "Eu (⊥ c)", "relative_intensity": 0, "raman_active": false, "kinetic_energy": "Ga 96%"}, {"frequency_cm-1": 354, "symmetry": "B2g", "relative_intensity": null, "raman_active": true, "kinetic_energy": "Ga 100%"}, {"frequency_cm-1": 391, "symmetry": "B1g", "relative_intensity": null, "raman_active": true, "kinetic_energy": "N 85%, Ga 15%", "motion": "stretches Ga–N"}, {"frequency_cm-1": 493, "symmetry": "Eu (⊥ c)", "relative_intensity": 100, "raman_active": false, "kinetic_energy": "N 83%, Ga 17%", "motion": "stretches Ga–N"}, {"frequency_cm-1": 586, "symmetry": "A2g", "relative_intensity": null, "raman_active": false, "kinetic_energy": "N 100%"}, {"frequency_cm-1": 613, "symmetry": "Eg", "relative_intensity": null, "raman_active": true, "kinetic_energy": "N 87%", "motion": "stretches Ga–N"}, {"frequency_cm-1": 617, "symmetry": "A2u (∥ c)", "relative_intensity": 61, "raman_active": false, "kinetic_energy": "N 83%, Ga 17%", "motion": "stretches Ga–N"}, {"frequency_cm-1": 641, "symmetry": "Eu (⊥ c)", "relative_intensity": 29, "raman_active": false, "kinetic_energy": "N 97%", "motion": "stretches Ga–N"}, {"frequency_cm-1": 658, "symmetry": "B1u", "relative_intensity": null, "raman_active": false, "kinetic_energy": "N 92%", "motion": "stretches Ga–N"}, {"frequency_cm-1": 671, "symmetry": "A1g", "relative_intensity": null, "raman_active": true, "kinetic_energy": "N 93%", "motion": "stretches Ga–N"}, {"frequency_cm-1": 751, "symmetry": "B2g", "relative_intensity": null, "raman_active": true, "kinetic_energy": "N 100%", "motion": "stretches Ga–N"}]}, "measured": ["Measured on GaN (wurtzite, P63mc): zone-centre LO phonon 743 cm⁻¹ (E1).", "Measured on GaN (wurtzite, P63mc): zone-centre LO phonon 744 cm⁻¹ (A1 (E parallel to c))."], "ground_state": {"method": "r²SCAN", "program": "dft", "energy_above_hull_meV_per_atom": 56, "magnetic_order": "none"}, "notes_on_the_results": {"notes": ["By symmetry, the optical modes are 2A1g + 2B1g + 2B2g + 2Eg, seen in Raman spectra alone; A2u + 3Eu, seen in infrared spectra alone; and 2A2g + 2B1u, seen in neither.", "The Born charges, as means over directions and each element's atoms, are 2.65 for Ga and −2.65 for N.", "The remaining notes are on the crystal's structure and ground state.", "The crystal lies 56 meV per atom above another structure of this formula, one from the Materials Project in space group P6_3mc."]}, "run_times": {"this_property": ["r²SCAN DFPT Γ-point phonons, permittivity and Born charges with their ground state (8 atoms, 160 k-points, further k-points of its own for the field's response): 14 s on 16 vCPUs (AMD EPYC)."]}}